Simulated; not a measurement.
{"formula": "Au2InAlTe4", "space_group": "I-4", "property": "surface energy and band edges", "of": {"face": "(1 1 2)", "terminations": ["Te, with Au2InAl at 2.64 Å beneath it as cut", "3 Te, with Au2InAl at 0.88 Å beneath it as cut"]}, "method": {"name": "r²SCAN+rVV10 on a slab", "program": "dft"}, "notes": ["The cut parts a slightly buckled plane of atoms, and a face that ends in the whole plane can have very different values.", "The cut breaks 5.8 Au–Te (2.72 to 2.73 Å) and 2.9 In–Te (2.81 Å) bonds per nm², for the two new faces together.", "The slab's two sides differ, so its energy and stress are their means, and any pair of numbers is in the order of the terminations.", "The slab is bare and stoichiometric. A learned potential (PET-OMat) chose its cut.", "The values leave out spin–orbit coupling.", "The remaining notes are on the crystal's structure and ground state.", "The ground state's two gaps alone don't show whether spin–orbit coupling has inverted the bands.", "Without spin–orbit coupling, a narrow gap in r²SCAN+rVV10 of a compound of Sb, Te, Hg or Tl can be too wide as well as too narrow.", "With spin–orbit coupling a gap in r²SCAN+rVV10 is usually too narrow, unless the bands are inverted, so it needn't be nearer the real one than the gap without."], "caution": "Some of these results are doubtful; see the notes after them.", "structure": {"cell": {"a": 6.312, "c": 12.503}, "sites": [["Au", "2a", 0, 0, 0], ["Au", "2c", 0, 0.5, 0.25], ["In", "2b", 0, 0, 0.5], ["Al", "2d", 0, 0.5, 0.75], ["Te", "8g", 0.2375, 0.2502, 0.8694]], "relaxed_in": "r²SCAN+rVV10", "starting_structure": "a calculated one from the Open Quantum Materials Database", "slab": {"atoms": 40, "thickness_A": 18.2, "surface_cell": {"a": 7.68, "b": 8.93, "gamma": 90.0}}}, "values": {"mean_surface_energy_J_per_m2": null, "ionisation_energy_eV": null, "electron_affinity_eV": null}, "ground_state": {"method": "r²SCAN+rVV10", "program": "dft", "energy_above_hull_meV_per_atom": 46, "magnetic_order": "none"}, "notes_on_the_results": {"notes": ["As cut, the slab seems to have an electric field inside, from a polar cut or from charge that passes between its sides, and it wasn't relaxed. Another termination of this face needn't have one. Such a field tilts a slab's levels, and makes its energy depend on its thickness. So its figures are unreliable, and none is given as a value."], "on_the_method": {"known_error": "None applies, since it gives no value."}}, "run_times": {"this_property": ["The learned potential PET-OMat, first guess at the structure, which DFT may not use (8 atoms): 7 s on 4 vCPUs (Intel Xeon).", "The learned potential PET-OMat, screening and relaxations of candidate slabs, 4 runs (at most 128 atoms): from 27 s (1 face) to 5.1 min (14 faces) on 16 vCPUs, summing to 8.2 min.", "r²SCAN+rVV10 single point, 22 runs: from 11 s (8 atoms, 160 k-points) to 7.0 min (64 atoms, 10 k-points, cell with vacuum) on 16 vCPUs, summing to 39 min.", "r²SCAN+rVV10 single point, 3 runs (8 atoms): from 25 s (128 k-points) to 40 s (160 k-points) on 4 vCPUs (Intel Xeon), summing to 98 s.", "r²SCAN+rVV10 relaxation in a fixed cell, 7 runs (cell with vacuum): from 38 s (24 atoms, 12 k-points, 6 steps) to 6.3 min (64 atoms, 8 k-points, 9 steps) on 16 vCPUs, summing to 14 min.", "r²SCAN+rVV10 single point with band energies, 3 runs (cell with vacuum): from 71 s (32 atoms, 20 k-points, bands at 20 k-points) to 4.3 min (40 atoms, 16 k-points, bands at 20 k-points) on 16 vCPUs, summing to 9.4 min.", "r²SCAN+rVV10 single point with band energies (8 atoms, 75 k-points, bands at 1 k-point): 15 s on 4 vCPUs (Intel Xeon).", "HSE06 single point, 2 runs: 18 s (8 atoms, 75 k-points) and 1.9 min (40 atoms, 3 k-points, cell with vacuum) on 16 vCPUs.", "HSE06 single point with band energies (8 atoms, 75 k-points, bands at 3 k-points): 53 s on 16 vCPUs (AMD EPYC).", "Together these used 20 vCPU-hours.", "These runs were for 7 cuts of its faces together."]}}